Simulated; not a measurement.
{"formula": "Sc4CoRh2Ga", "space_group": "R-3m", "property": "magnetic ground state among collinear orders", "method": {"name": "r²SCAN", "program": "dft", "known_error": "On metals of V to Ni other than oxides and halides in our tests, it told rightly whether a magnet has a net moment or is an antiferromagnet in 82 of 96, made strong magnets' net moments 14% too large on average, and gave moments to 13 of 22 that have no magnetic order. Its competing phases and elements may have used any of our builds. Put on one zero, their energies agreed within 0.13 meV per atom in nine of ten, but about one magnetic run in fifty ended in another state."}, "notes": ["The moments are spins alone, and a site's is that within a sphere whose radius is about 0.4 of its atom's shortest bond.", "A label such as Sc1 counts that element's sites, in the structure's order.", "r²SCAN puts the magnetic metals Cr, Fe and Co too low in energy beside many of their compounds, so one that has been made can seem unstable, most of all where that element is among its competing phases.", "Plain r²SCAN's moments in the antiferromagnetic metals that we tested were about right where the measured ones are large, but 1 to 2 μB too high where those are about 2 μB or less. Plain r²SCAN also gives moments, small or large, to many metals that have no magnetic order."], "caution": "Some of these results are doubtful; see the notes after them.", "values": {"magnetic_order": "antiferromagnetic", "kind_of_order_is_decided_in_this_method": true, "net_moment_μB_per_formula_unit": 0.0, "site_moments_μB": {"Sc1": [0.06, -0.06], "Sc2": [0.13, -0.13], "Co": [1.48, -1.48], "Rh": [0.29, -0.29]}, "list_of_orders": [{"order": "the ground state's order (spins opposed in none of the Co–Co pairs at 4.57 Å and all at 7.94 Å)", "energy_meV_per_magnetic_atom": -57}, {"order": "spins opposed in 2/3 of the Co–Co pairs at 4.57 Å and 1/3 at 7.94 Å", "energy_meV_per_magnetic_atom": -30}, {"order": "spins opposed in 2/3 of the Co–Co pairs at 4.57 Å and 2/3 at 7.94 Å", "energy_meV_per_magnetic_atom": -13.5}, {"order": "parallel spins", "energy_meV_per_magnetic_atom": 0}]}, "structure": {"cell": {"a": 4.572, "c": 22.479}, "sites": [["Sc", "6c", 0, 0, 0.1209], ["Sc", "6c", 0, 0, 0.3717], ["Co", "3a", 0, 0, 0], ["Rh", "6c", 0, 0, 0.2497], ["Ga", "3b", 0, 0, 0.5]], "relaxed_in": "r²SCAN", "starting_structure": "a calculated one from the Alexandria database"}, "ground_state": {"method": "r²SCAN", "program": "dft", "energy_above_hull_meV_per_atom": 55}, "notes_on_the_results": {"notes": ["By their coarse meshes of k-points, the list's energies can be several meV off.", "Spins are parallel out to 7.92 Å, and opposed in all of the Co–Co pairs at 7.94 Å and in none at 9.14 Å. The spins form alternating (001) layers, 7.5 Å apart.", "This is the lowest state found from five collinear starts. The list's distances and energies, per Co, are from rougher runs with fewer k-points, on the structure relaxed from parallel spins. With the full k-points, and relaxed only where that promised a gain, this state lies 57 meV per Co below parallel spins. Relaxing this order promised next to no gain, so its structure is the one to which the parallel start relaxed. The list leaves out the state without moments, which lies at +212."]}}